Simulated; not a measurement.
{"formula": "Nb7Se12", "space_group": "C2/m", "property": "surface energy and work function", "of": {"face": "(0 0 1)", "termination": "3 Se, with 3 Nb at 1.66 Å, 3 Se at 3.34 Å and Nb at 4.95 Å beneath it as cut"}, "method": {"name": "r²SCAN+rVV10 on a slab", "program": "dft", "known_error": "In our r²SCAN tests on four faces of Fe and Ni, work functions were 0.25 to 1.0 eV too low, and Fe's mean surface energy matched measurement; other magnets' are untested."}, "notes": ["The slab was started in the crystal's magnetic order, and no other was tried at the face.", "The surface stress is rough: in our test on one face of a metal, it went from 0.8 to 1.9 N/m with the mesh and the thickness.", "Layers, chains or molecules can stay where the learned potential left them, with forces under the limit, so the outer atoms' moves are unsure.", "The moments are sizes, for each element's outermost atoms, however deep those lie. Each is within a sphere whose radius is about 0.4 of its atom's shortest bond, so a change in that bond at the face changes the value by that alone.", "The cut breaks no bond between nearest neighbours.", "The slab is bare and stoichiometric. A learned potential (PET-OMat) chose its cut and starting positions, from which r²SCAN+rVV10 relaxed it. A reconstruction may have been missed, and no other thickness was tried.", "The remaining notes are on the crystal's structure and ground state.", "r²SCAN+rVV10 can give a metal moments that are too large, or that the real one lacks, and can choose the wrong order."], "caution": "The crystal's structure or ground state is in some doubt; see the notes after the results.", "structure": {"cell": {"a": 6, "b": 10.391, "c": 13.195, "beta": 98.68}, "sites": [["Nb", "2a", 0, 0, 0], ["Nb", "4i", 0.0837, 0, 0.252], ["Nb", "8j", 0.0841, 0.3334, 0.253], ["Se", "4i", 0.2062, 0, 0.6203], ["Se", "4i", 0.2975, 0, 0.8765], ["Se", "8j", 0.2104, 0.1692, 0.1235], ["Se", "8j", 0.2076, 0.3338, 0.6203]], "relaxed_in": "r²SCAN+rVV10", "starting_structure": "a guess, made by putting other elements into another crystal's structure, and relaxing or resizing it with learned potentials", "slab": {"atoms": 38, "thickness_A": 26.1, "surface_cell": {"a": 6.0, "b": 6.0, "gamma": 120.0}}}, "values": {"surface_energy_J_per_m2": 0.21, "cleavage_energy_meV_per_A2": 26.5, "work_function_eV": 5.74, "tensile_surface_stress_averaged_over_directions_N_per_m": -0.1, "outer_atoms_move_out_from_slab_middle_A": {"Se": 0.0}, "moment_within_spheres_of_topmost_atoms_μB": {"Nb": 0.04}, "their_moment_within_spheres_in_the_crystal_μB": {"Nb": 0.08}}, "ground_state": {"method": "r²SCAN+rVV10", "program": "dft", "energy_above_hull_meV_per_atom": 11, "magnetic_order": "antiferromagnetic", "kind_of_order_is_decided_in_this_method": false}, "notes_on_the_results": {"notes": ["The remaining notes are on the crystal's structure and ground state.", "The magnetic order is undecided, since the lowest states are too close to rank with confidence."]}, "run_times": {"this_property": ["The learned potential PET-OMat, first guess at the structure, which DFT may not use (38 atoms): 9 s on 4 vCPUs (AMD EPYC).", "The learned potential PET-OMat, screening and relaxations of candidate slabs (at most 96 atoms, 1 face): 51 s on 16 vCPUs (AMD EPYC).", "r²SCAN+rVV10 relaxation in a fixed cell (38 atoms, 49 k-points, spin-polarised, cell with vacuum, 4 steps): 2.7 min on 16 vCPUs (Intel Xeon).", "r²SCAN+rVV10 single point, 2 runs (38 atoms, spin-polarised): 3.1 min (300 k-points) and 5.8 min (100 k-points, cell with vacuum) on 16 vCPUs (Intel Xeon).", "Together these used 3.3 vCPU-hours."]}}